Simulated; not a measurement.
{"formula": "TiCuZn2", "space_group": "P4/mmm", "property": "electric field gradients and quadrupole couplings", "method": {"name": "r²SCAN", "program": "dft", "known_error": "In our tests on 74 crystals, none a known magnet or with a U, 83 quadrupole couplings lay typically 10% from the measured ones, but small ones can be far off, and in four salts with nearly degenerate d orbitals Fe's Mössbauer splittings were mostly 1.6 to 3 times too large."}, "notes": ["The gradients are for atoms at rest. Vzz is the tensor's principal value of largest size. A coupling is the size of eQVzz/h, for the isotope's tabulated quadrupole moment Q (Stone, IAEA, INDC(NDS)-0833, 2021).", "The gradients are those of the magnetic state, whose order, uneven filling of the orbitals or slight distortion can give a site a gradient or an asymmetry that the structure's symmetry forbids. Where it makes a site's atoms differ, the largest is given. An NQR line leaves out the hyperfine field of that order, which would split it.", "The remaining notes are on the crystal's structure and ground state.", "r²SCAN can give a metal moments that are too large, or that the real one lacks, and can choose the wrong order."], "caution": "Some of these results are doubtful; see the notes after them.", "values": {"sites": {"Ti": {"Vzz_1e21_V_per_m2": 1.51, "asymmetry": 0.0, "isotope": "49Ti", "quadrupole_coupling_size_MHz": 9.04, "highest_NQR_line_MHz": 1.94}, "Cu": {"Vzz_1e21_V_per_m2": 0.59, "asymmetry": 0.0, "Vzz_axis": "along c", "isotope": "63Cu", "quadrupole_coupling_size_MHz": 3.13, "highest_NQR_line_MHz": 1.56}, "Zn": {"Vzz_1e21_V_per_m2": -1.96, "asymmetry": 0.0, "isotope": "67Zn", "quadrupole_coupling_size_MHz": 5.79, "highest_NQR_line_MHz": 1.74}}}, "structure": {"cell": {"a": 2.829, "c": 6.951}, "sites": [["Ti", "1a", 0, 0, 0], ["Cu", "1b", 0, 0, 0.5], ["Zn", "2h", 0.5, 0.5, 0.2771]], "relaxed_in": "r²SCAN", "starting_structure": "a calculated one from the Alexandria database"}, "ground_state": {"method": "r²SCAN", "program": "dft", "energy_above_hull_meV_per_atom": 35, "magnetic_order": "antiferromagnetic", "kind_of_order_is_decided_in_this_method": false}, "notes_on_the_results": {"notes": ["By Löwdin's projections, Cu's d orbitals hold 9.82 electrons, and dxy + dx²−y² − (dxz + dyz)/2 − dz² is 0.00, with z along the axis of Vzz. These counts move charge from anions to cations, so they compare only between sites with like neighbours, and to about 0.03 electron. A positive imbalance makes Vzz more positive, but uneven p orbitals, which aren't counted, often outweigh it.", "At Ti and Zn, a coarser mesh of k-points may change the gradient by up to a quarter, or by 0.04 × 10²¹ V/m² where it is small.", "The remaining notes are on the crystal's structure and ground state.", "The magnetic order is undecided, since the lowest states are too close to rank with confidence."]}, "run_times": {"this_property": ["r²SCAN single point with electric field gradients, 4 runs (8 atoms, spin-polarised): from 23 s (1,734 k-points) to 46 s (3,528 k-points) on 16 vCPUs (AMD EPYC), summing to 2.2 min.", "r²SCAN single point, 2 runs (8 atoms, 1,944 k-points, spin-polarised): 30 to 44 s each on 16 vCPUs (AMD EPYC).", "Together these used 56 vCPU-minutes."]}}